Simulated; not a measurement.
{"material": "amorphous Sn₉Te₇₄S₁₇", "family": "selector and phase-change alloys", "design": {"base": "Te", "second": "S", "second_percent": 17, "third": "Sn", "third_percent": 9, "fourth": null, "fourth_percent": 0}, "nominal_atomic_percent": {"S": 17.0, "Sn": 9.0, "Te": 74.0}, "method": "One cell of this glass, which learned potentials quenched from the melt and DFT then relaxed. One cell's values scatter about the glass's. The melts were cooled under a load, which was chosen to bring six trial glasses near their measured densities. So fast a quench leaves more disorder than a real glass has, and the composition may really crystallise or unmix. VASP then calculated the cells in r²SCAN+rVV10 at one k-point, without spin. A learned potential proposes how the ions follow a strain or a field, and directions in which it slides are pinned. That can leave one cell's modulus a fifth too high. The moduli are Voigt's averages, an upper bound. Neighbours are counted within 0.4 Å of the sum of their covalent radii but not across four-membered rings, and their means are over the atoms. The mean bond length averages each kind of bond's median. The formation energy is from the elements' crystals and molecules, with no correction. The electrons' responses are plain r²SCAN's. The spectrum is of independent electrons on a finer mesh, with the empty bands raised by HSE06's shift. Tauc's line is fitted where α is 100,000 to 400,000 per cm. The index is at 1550 nm, from that spectrum alone. The index leaves out the defects' absorption, below the Tauc gap or under 0.25 eV in r²SCAN. A nearly gapless cell's index can be a fifth from the others'.", "check_against_measurements": {"summary": "Against measurements on chalcogenide films and glasses, this method's mean error, and its root-mean-square error in a change, were: density 3% low and 4% (32 cases, and 1 with no value); Young's modulus 14% low and 20% (32 cases); index 7% high and 11% (18 cases); dielectric constant κ 4% high and 24% (8 cases, and 2 with no value); Tauc gap 22% low and 29% (27 cases). Over amorphous materials of all sorts, they were 1% high and 2% for 50 bond lengths, and 1% high and 13% for 53 coordination numbers. Between like materials the Tauc gap did no better than predicting no change. There were too few cases to judge dielectric constant κ. No formation energy or thermal conductivity was compared.", "properties": {"density": {"bar": "met", "least_change_taken_as_resolved": "10%"}, "Young's modulus": {"bar": "missed, with an error in a change of 20%, against a bar of 13% and 44% for predicting no change", "least_change_taken_as_resolved": "22%"}, "refractive index": {"bar": "missed, with an error in a change of 11%, against a bar of 3.5% and 22% for predicting no change", "least_change_taken_as_resolved": "13%"}, "mean bond length": {"bar": "missed, with an error in a change of 2.7% among films, against a bar of 2% and 22% for predicting no change", "least_change_taken_as_resolved": "4%"}, "mean coordination number": {"bar": "missed, with an error in a change of 13% (15% among films), against a bar of 10% and 69% for predicting no change", "least_change_taken_as_resolved": "17%"}}, "failed": {"Tauc gap, between like materials": "an error in a change of 29%, against a bar of 9% and 24% for predicting no change"}}, "atoms_in_the_cell": {"S": 17, "Sn": 9, "Te": 74}, "density_g_per_cm3": 5.27, "youngs_modulus_gpa": 20.194, "mean_coordination": 2.34, "mean_bond_length_angstrom": 2.723, "formation_energy_ev_per_atom": 0.025, "refractive_index": 4.253, "tauc_gap_ev": 0.652, "bulk_modulus_gpa": 14.131, "shear_modulus_gpa": 8.002, "hse06_gap_between_levels_at_gamma_ev": 0.634, "failures": ["It gave no response to a field. Its Born charges missed their sum rule by over 0.1 e an atom, as a stalled run's can, and it is left out."], "structure_from_the_learned_potential": {"cubic_cell_side_angstrom": 14.993, "positions_angstrom": {"S": [[14.058, 9.542, 10.193], [14.156, 1.665, 3.882], [11.834, 14.075, 5.521], [12.522, 10.462, 6.629], [12.958, 3.535, 11.215], [10.33, 9.158, 9.482], [0.901, 14.605, 1.007], [9.764, 7.932, 5.787], [1.662, 3.93, 9.786], [0.651, 1.016, 12.135], [0.805, 4.987, 13.42], [6.806, 8.862, 8.283], [14.891, 12.728, 4.176], [13.595, 13.338, 13.397], [13.074, 2.303, 14.817], [1.539, 3.452, 1.402], [11.955, 14.54, 1.576]], "Sn": [[14.323, 4.401, 0.455], [0.335, 3.4, 11.73], [12.239, 10.55, 9.052], [14.42, 0.463, 14.223], [1.198, 1.424, 2.594], [13.653, 12.627, 6.282], [12.545, 7.841, 5.628], [9.04, 9.497, 7.463], [13.245, 14.423, 3.581]], "Te": [[2.185, 5.632, 3.317], [12.594, 9.434, 3.073], [0.339, 9.526, 2.934], [1.956, 7.323, 11.123], [9.153, 7.395, 2.639], [8.949, 5.778, 8.994], [3.188, 1.328, 13.793], [6.358, 13.893, 12.162], [2.273, 10.433, 13.636], [7.146, 3.026, 12.323], [10.48, 3.427, 9.165], [8.748, 12.298, 0.538], [3.661, 11.38, 5.26], [4.289, 2.573, 11.575], [5.084, 1.676, 0.829], [10.12, 9.166, 14.958], [3.694, 7.638, 9.081], [11.972, 12.513, 0.099], [8.332, 5.446, 6.281], [7.907, 0.738, 10.882], [4.918, 5.599, 2.285], [5.423, 6.948, 5.482], [2.974, 8.051, 4.531], [8.436, 0.065, 0.102], [2.318, 10.496, 10.851], [5.132, 5.321, 9.156], [7.611, 6.073, 0.724], [11.353, 10.569, 12.843], [5.366, 0.007, 7.232], [14.093, 7.23, 9.183], [11.665, 13.229, 9.51], [5.869, 12.461, 3.751], [7.43, 9.717, 3.103], [14.758, 4.296, 8.051], [11.197, 4.272, 2.44], [3.268, 0.7, 4.256], [8.95, 12.774, 9.584], [4.226, 4.655, 6.544], [8.812, 12.062, 6.444], [2.935, 13.32, 10.697], [10.0, 3.435, 13.087], [9.355, 1.594, 7.349], [5.35, 8.608, 0.96], [3.41, 1.613, 8.384], [4.405, 12.813, 1.409], [12.514, 1.257, 10.482], [7.474, 9.314, 12.187], [12.248, 4.668, 6.442], [1.585, 1.899, 6.204], [10.687, 2.567, 4.799], [0.102, 13.389, 8.517], [12.316, 7.421, 0.246], [14.334, 1.141, 8.182], [9.637, 11.34, 3.869], [6.919, 3.041, 6.977], [0.75, 7.734, 6.851], [8.827, 12.131, 12.51], [5.689, 11.059, 14.622], [4.639, 4.316, 14.818], [13.447, 5.282, 3.966], [4.424, 12.414, 7.743], [0.989, 7.647, 1.007], [2.635, 13.406, 13.458], [8.697, 0.716, 3.852], [12.446, 6.648, 12.526], [3.969, 7.289, 13.408], [7.03, 2.849, 3.398], [6.216, 6.683, 11.953], [1.472, 10.378, 7.406], [14.71, 9.244, 14.006], [10.282, 0.358, 13.16], [6.292, 10.527, 9.94], [9.79, 6.156, 12.169], [8.614, 3.375, 1.02]]}}, "structure_relaxed_by_dft": {"cubic_cell_side_angstrom": 15.159, "positions_angstrom": {"S": [[14.408, 10.226, 10.579], [14.545, 1.484, 4.171], [12.165, 13.994, 5.716], [13.048, 10.242, 7.168], [12.99, 3.353, 11.147], [10.734, 9.034, 9.456], [0.67, 14.892, 0.939], [9.628, 8.49, 6.037], [1.618, 3.898, 9.805], [0.582, 0.833, 12.232], [0.699, 4.754, 13.383], [7.077, 9.08, 8.6], [0.091, 12.655, 4.455], [13.07, 13.743, 13.616], [13.008, 2.299, 14.953], [0.821, 3.983, 1.712], [12.151, 14.443, 1.978]], "Sn": [[14.109, 4.539, 0.028], [0.175, 3.195, 11.668], [12.139, 10.75, 10.399], [14.4, 0.526, 14.265], [0.986, 1.699, 2.36], [13.852, 12.422, 6.482], [12.018, 8.733, 5.548], [9.205, 10.156, 7.861], [13.666, 14.407, 3.863]], "Te": [[2.529, 6.005, 3.577], [12.705, 9.631, 2.952], [0.301, 9.68, 2.796], [1.707, 7.359, 11.009], [9.289, 7.591, 2.647], [9.27, 5.743, 8.663], [3.024, 1.204, 14.108], [6.166, 14.067, 12.631], [2.294, 10.197, 13.666], [6.983, 2.908, 12.185], [10.749, 3.406, 8.941], [9.122, 13.453, 0.45], [3.605, 11.577, 5.699], [3.976, 2.938, 12.176], [4.938, 1.729, 0.987], [9.959, 9.153, 0.324], [4.12, 7.652, 9.71], [12.599, 12.555, 0.514], [8.555, 5.061, 5.96], [7.357, 0.627, 10.563], [5.195, 5.667, 2.467], [6.126, 6.927, 5.665], [3.566, 8.398, 4.676], [7.775, 0.407, 14.48], [2.471, 10.387, 10.735], [5.205, 5.169, 9.288], [7.918, 5.985, 0.788], [11.416, 10.747, 13.176], [5.61, 15.049, 6.807], [14.742, 7.421, 9.137], [11.463, 13.257, 9.358], [5.727, 12.529, 3.557], [7.067, 9.992, 3.325], [0.099, 4.776, 8.116], [11.672, 4.183, 2.883], [3.499, 1.275, 3.457], [8.741, 12.598, 9.723], [4.419, 4.954, 6.623], [8.808, 12.381, 6.077], [3.302, 13.213, 11.038], [9.954, 3.359, 12.91], [9.084, 1.412, 7.954], [5.491, 8.739, 0.861], [3.841, 1.5, 8.192], [4.053, 12.7, 1.255], [12.384, 0.998, 10.668], [7.704, 9.451, 12.66], [12.606, 6.125, 6.405], [1.71, 1.525, 6.377], [11.046, 2.212, 4.82], [15.085, 13.384, 8.81], [11.949, 7.002, 15.158], [14.786, 0.858, 8.163], [9.521, 11.339, 3.667], [6.92, 2.993, 6.979], [1.602, 7.955, 6.743], [9.078, 12.363, 12.877], [5.69, 11.185, 14.674], [4.463, 4.611, 15.144], [13.94, 5.092, 4.201], [5.033, 12.574, 7.88], [0.846, 7.689, 0.964], [2.235, 13.086, 13.617], [9.106, 0.705, 3.631], [12.19, 7.094, 12.455], [4.209, 7.281, 13.857], [7.238, 2.753, 3.305], [6.721, 6.793, 12.528], [1.66, 10.568, 7.647], [14.897, 9.015, 13.871], [10.462, 0.554, 12.823], [6.345, 10.488, 10.378], [9.675, 6.088, 11.704], [8.781, 3.374, 0.976]]}}, "run_times": ["melt and quench on a learned NEP in LAMMPS, and an anneal on PET-MAD-S 1.6, 6 runs (100 atoms): 691 to 1,062 s each on 4 vCPUs (AMD EPYC).", "r²SCAN+rVV10 relaxation in VASP, 6 runs (100 atoms): 948 to 4,052 s each on 16 vCPUs (AMD EPYC, Intel Xeon).", "r²SCAN response to a field in VASP, with no result, 2 runs: 124 to 9,655 s each on 16 vCPUs (AMD EPYC).", "r²SCAN+rVV10 elastic constants in VASP, 6 runs (100 atoms): 973 to 1,687 s each on 16 vCPUs (AMD EPYC, Intel Xeon).", "HSE06 levels in VASP, 4 runs (100 atoms): 202 to 610 s each on 16 vCPUs (AMD EPYC, Intel Xeon).", "r²SCAN optical spectrum in VASP, 4 runs (100 atoms): 484 to 1,445 s each on 16 vCPUs (AMD EPYC, Intel Xeon).", "r²SCAN response to a field in VASP, 2 runs (100 atoms): 6,699 to 16,407 s each on 16 vCPUs (AMD EPYC).", "r²SCAN+rVV10 force constants in VASP (100 atoms): 1,099 s on 16 vCPUs (Intel Xeon)."]}